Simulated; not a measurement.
{"formula": "Ag2HgSF2", "space_group": "Cmcm", "property": "band gap", "method": {"name": "HSE06, without phonons or spin–orbit coupling, but for the values that name the coupling", "program": "dft", "known_error": "In our tests on 80 compounds of Cu or Ag, HSE06 missed the measured gap by 0.35 eV on average, and was usually too narrow."}, "notes": ["The change that spin–orbit coupling makes to the gap is from HSE06 made self-consistent with it.", "Coordinates of k are in the reciprocal axes of the conventional cell."], "structure": {"cell": {"a": 12.905, "b": 5.651, "c": 6.261}, "sites": [["Ag", "8g", 0.182, 0.4123, 0.25], ["Hg", "4a", 0, 0, 0], ["S", "4c", 0, 0.3199, 0.25], ["F", "8g", 0.1551, 0.8454, 0.25]], "relaxed_in": "r²SCAN", "starting_structure": "a calculated one, made by putting other elements into a structure from the Materials Project or the Crystallography Open Database and relaxing it with the learned potential PET-OMat"}, "values": {"band_gap_eV": 2.2, "gap_type": "indirect", "valence_top_at": "zone-boundary point k = (1, 0, 0)", "conduction_bottom_at": "Γ", "least_direct_gap_eV": 2.51, "least_direct_gap_at": "Γ", "band_gap_with_spin_orbit_eV": 2.18, "least_direct_gap_with_spin_orbit_eV": 2.51}, "ground_state": {"method": "r²SCAN", "program": "dft", "energy_above_hull_meV_per_atom": 38, "band_gap_eV": 1.28, "band_gap_with_spin_orbit_eV": 1.25, "magnetic_order": "none"}, "run_times": {"this_property": ["HSE06 single point with band energies, 2 runs (12 atoms): 24 s (3×3×3 k-mesh, bands at 1 k-point) and 35 s (90 k-points, bands at 3 k-points) on 16 vCPUs (Intel Xeon).", "HSE06+SOC single point with band energies (12 atoms, 3×3×3 k-mesh, bands at 1 k-point): 46 s on 32 vCPUs (Intel Xeon).", "Together these used 40 vCPU-minutes."]}}